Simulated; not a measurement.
{"formula": "ZnWN2", "space_group": "P6_3/mmc", "property": "point defect", "of": {"defect": "N on Zn's site"}, "method": {"name": "DD-RSH-CAM supercell at one k-point, with the atoms held where r²SCAN left them after a search in PBEsol, and corrected for its size", "program": "VASP 6.6.1, with our DFT code for the band gap and the permittivities, and pydefect 0.10.1 for the correction"}, "notes": ["Charges from +3 to −3 were calculated, in a supercell of 96 atoms whose images lie 10.1 Å apart. There, at one mean-value k-point, away from Γ, VASP relaxed 21 defect structures with PBEsol, and then, with r²SCAN, the best at each charge that the defect held. A relaxation stops, often at its first step in the second functional, once it is predicted to gain under 4 meV more in the first or 8 meV in the second, and that gain is counted. One that runs out of steps may have up to 50 meV left. The size correction (after Kumagai and Oba) uses a static permittivity of 18 to 36 by axis.", "VASP then ran DD-RSH-CAM on three of the defect's structures and on the perfect cell, with the atoms held. Those are the states that were stable in r²SCAN or might become so, and the hybrid hasn't tested any other charge. The valence-band top is the perfect cell's highest level, moved by r²SCAN's step from its k-point to the true top, and the gap of 0.8 eV is DD-RSH-CAM's by our DFT code. These values leave out spin–orbit coupling, which hardly changes the ground state's gap. DD-RSH-CAM's share of exact exchange falls from 100% at short range to 8% at long range, which is the inverse of the crystal's electronic permittivity, and is half way between at 0.3 Å. Where a band edge is made of d levels whose shell isn't full, DD-RSH-CAM's gap can be far too wide: by 1 to 3 eV in the monoxides from MnO to NiO (Liu et al., 2020, J. Phys.: Condens. Matter 32, 015502). In our tests it is 0.7 eV too wide in TiO₂, whose shell is empty, and in LiCoO₂, whose cobalt has no moment, it is 6.5 eV where HSE06 gives 4.2."], "caution": "Some of these results are doubtful; see the notes after them.", "values": {"host_band_gap_eV": 0.84}, "structure": {"cell": {"a": 2.904, "c": 10.768}, "sites": [["Zn", "2a", 0, 0, 0], ["W", "2c", "1/3", "2/3", 0.25], ["N", "4f", "1/3", "2/3", 0.6294]], "relaxed_in": "r²SCAN", "starting_structure": "a calculated one from the Open Quantum Materials Database"}, "ground_state": {"method": "r²SCAN", "program": "our DFT code", "energy_above_hull_meV_per_atom": 35, "magnetic_order": "none"}, "notes_on_the_results": {"notes": ["As the Fermi level rises through the gap, the defect's charge seems to go from 0 to −1, then −3. (0/−1) isn't settled, and came out shallow: no deeper state of its hole was found, and a hydrogen-like model with a calculated band mass of 0.62 free-electron masses binds it by roughly 0.01 eV. (−1/−3) isn't settled: at a charge of −2, its hole might trap itself in so polar a crystal, and no distortion that would trap it was calculated. Whatever that state's energy, the charges −1 and −3 cross 0.23 eV above the valence-band top and 0.61 eV below the conduction-band bottom. The charge of −1 may not be stable at all, since the state at a charge of −2 may lie lower. No positive state was found to be stable in the gap.", "Counting from the valence-band top, the study from r²SCAN's energies, in HSE06's gap of 1.0 eV, has (0/−2) not settled; (−2/−3) not settled. Not all of that study's levels are settled.", "At a charge of −1, it has 1 N at 1.28 Å, where Zn had 6 N at 2.18 Å (of which 5 N are now 2.76 to 4.32 Å away), and lies 2.1 Å off the site, and one N atom has moved 0.9 Å off its site. At a charge of −3, it has 1 N at 1.37 Å, where Zn had 6 N at 2.18 Å (of which 5 N are now 2.68 to 3.91 Å away), and lies 1.8 Å off the site, and 2 Zn atoms have moved 1.3 Å towards the defect's site.", "In DD-RSH-CAM some of the charge is in a band at a charge of 0, so that state is left out.", "At a charge of −3, DD-RSH-CAM leaves a force of 1.1 eV/Å, net of any in the perfect cell, on an atom, so that state might gain up to some tenths of an eV by relaxing.", "These further numbers aren't settled. A state at a charge of 0 isn't counted, since some of the charge is in a band. If it is counted, then by DD-RSH-CAM's own states, at 0, −1 and −3, (0/−1) lies 0.23 eV inside the valence band. The energy of so spread a hole depends on the cell. At its one k-point, the perfect crystal's highest filled level lies 0.37 eV below the valence-band top, and the hole gains up to 0.16 eV by exchange with itself.", "At a charge of −1 it has moved so far that it is really an interstitial beside a vacancy. Only the nearest neighbours are listed, so longer bonds may be left out.", "The study in r²SCAN has this doubt. By a count of its electrons it could be a donor, but no run at a positive charge gave a state that is counted. r²SCAN's valence band lies above HSE06's, and may cover a donor level. So any level near that band may be wrong, and a positive charge may be stable.", "The remaining notes are on the crystal's structure and ground state.", "Another structure of this formula, one built by analogy with a form of ZnMoN₂, in space group P6_3mc, lies 24 meV per atom below the crystal.", "In r²SCAN, a gap as narrow as this crystal's is often half the real one, or less."], "on_the_method": {"known_error": "This sort of defect wasn't checked systematically, but donors' levels deeper than 0.1 eV were 0.4 eV from measured ones on average, and anion vacancies' 0.2 eV."}}, "run_times": {"this_property": ["Our DFT code, r²SCAN DFPT permittivity and Born charges with their ground state (8 atoms, 243 k-points, further k-points of its own for the field's response): 18 s on 4 vCPUs (AMD EPYC).", "Our DFT code, RPA@r²SCAN dielectric matrix at one q-point with its ground state (8 atoms, 9 k-points, 706 empty bands, 150 eV screening cutoff): 4 s on 4 vCPUs (AMD EPYC).", "Our DFT code, DD-RSH-CAM single point, 2 runs (8 atoms, 243 k-points): 18 to 23 s each on 16 vCPUs (AMD EPYC).", "Our DFT code, DD-RSH-CAM's screened stand-in single point with band energies (8 atoms, 243 k-points, bands at 2 k-points): 26 s on 16 vCPUs (AMD EPYC).", "Our DFT code, r²SCAN single point (8 atoms, 192 k-points): 8 s on 4 vCPUs (Intel Xeon Platinum 8375C).", "Our DFT code, HSE06 single point with band energies (8 atoms, 243 k-points, bands at 2 k-points): 37 s on 16 vCPUs (AMD EPYC).", "Our DFT code, HSE06 single point (8 atoms, 243 k-points): 33 s on 16 vCPUs (Intel Xeon).", "Our DFT code, r²SCAN single point with band energies (8 atoms, 300 k-points, bands at 4 k-points): 6 s on 4 vCPUs (AMD EPYC).", "Our DFT code, r²SCAN DFPT Γ-point phonons, permittivity and Born charges with their ground state (8 atoms, 243 k-points, further k-points of its own for the field's response): 15 s on 16 vCPUs (AMD EPYC).", "pydefect, finite-size charge corrections, 24 runs: 2 to 3 s each on 4 vCPUs, summing to 58 s.", "Its runs, timed or not, include those on the perfect crystal, and the semilocal search for the defect's structures."]}}